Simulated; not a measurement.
{"series": "Crystals in Fd-3m with 4+12 Sc and 8 X in the primitive cell: Hall coefficients", "what_changes": "the element X, and at times its site or the structure's type", "about": "These values are gathered from the members' own records, and the series may have further members that aren't given here. A pair of members is compared in the methods that have both. The methods disagree on it if two put it in opposite orders, each by more than any stated margin, and it's otherwise too close to tell if one is within that margin. Signs are counted likewise. A percentage is null where the mean size is within the margin. Agreement between methods doesn't show that they're right.", "quantities": [{"quantity": "the mean weak-field Hall coefficient at 295 K, for equal mean free paths, in 1e-10 m³/C", "methods_and_checks": ["Plane-wave PAW DFT, on perfect crystals at zero pressure, some of which may really be disordered, or stable only at another pressure or temperature. The main method is r²SCAN. Every method takes the main one's 0 K lattice. The transport is semiclassical, and the scattering isn't calculated: all states are assumed to have equal paths. The mean is a third of the Hall tensor's trace, and is negative for electrons. Our Hall coefficients missed their lab check, which was fixed beforehand for equal paths. In 15 nonmagnetic compounds at room temperature, two of them silicides and none an aluminide, the main method's differed from the measured ones by a median 59%, with one sign wrong, and 5 of 14 elements' signs were wrong too. For equal times the compounds' differed by 57%, with no sign wrong. With the phonons' own scattering they differed by 39%, with no sign wrong, in the 14 that gave a value. Most of the measurements are of films or were read off figures, and three doubtful ones were left out. Other studies of three of our worst misses, which we looked for only afterwards, differ from those used by up to tenfold and lie nearer to ours, so these figures may overstate our errors up to twofold."], "members": [{"member": "Sc2Ni (Fd-3m)", "note": "In HSE06 the program warned of a possible lower state, with a gap or unpaired spins, though true metals can get that warning too. None was searched for. In r²SCAN its bands' parts of the mean Hall coefficient for equal paths nearly cancel, so unequal scattering could change even its sign. In HSE06 the Hall tensor's terms change sharply with energy, which our row of energies may not resolve, so at 295 K it may be 10% off or more.", "r²SCAN": 0.742, "PBEsol": 5.17, "LAK": 1.37, "HSE06": 2.05}, {"member": "Sc2Pd (Fd-3m)", "note": "It has a gap, or nearly one, in PBEsol, so it may be no metal. In HSE06 the program warned of a possible lower state, with a gap or unpaired spins, though true metals can get that warning too. None was searched for. In r²SCAN its bands' parts of the mean Hall coefficient for equal paths nearly cancel, so unequal scattering could change even its sign. In r²SCAN with spin–orbit coupling the Hall tensor's terms change sharply with energy, which our row of energies may not resolve, so at 295 K it may be 10% off or more. There's no value in PBEsol.", "r²SCAN": 0.981, "LAK": -0.252, "HSE06": 1.95, "r²SCAN with spin–orbit coupling": 11.5}, {"member": "Sc2Ir (Fd-3m)", "note": "In HSE06 the program warned of a possible lower state, with a gap or unpaired spins, though true metals can get that warning too. None was searched for. In r²SCAN with spin–orbit coupling the Hall tensor's terms change sharply with energy, which our row of energies may not resolve, so at 295 K it may be 10% off or more.", "r²SCAN": -5.85, "PBEsol": -7.29, "LAK": -3.26, "HSE06": -9.1, "r²SCAN with spin–orbit coupling": -5.55}], "agreement": {"margin": 0.05, "all methods": {"on_each_member's_sign": {"agree": 2, "disagree": 1}, "on_each_pair's_order": {"agree": 2, "disagree": 1}}, "LAK against r²SCAN": {"on_each_member's_sign": {"agree": 2, "disagree": 1}, "on_each_pair's_order": {"agree": 2, "disagree": 1}, "mean_difference": 0.662, "mean_absolute_difference_as_percent_of_the_mean_size": 58.8, "mean_absolute_difference_in_changes_between_members_as_percent_of_their_mean_size": 56.0}, "HSE06 against r²SCAN": {"on_each_member's_sign": {"agree": 3, "disagree": 0}, "on_each_pair's_order": {"agree": 2, "disagree": 1}, "mean_difference": -0.324, "mean_absolute_difference_as_percent_of_the_mean_size": 73.0, "mean_absolute_difference_in_changes_between_members_as_percent_of_their_mean_size": 66.7}, "PBEsol against r²SCAN": {"on_each_member's_sign": {"agree": 2, "disagree": 0}, "on_each_pair's_order": {"agree": 1, "disagree": 0}, "mean_difference": 1.49, "mean_absolute_difference_as_percent_of_the_mean_size": 89.0, "mean_absolute_difference_in_changes_between_members_as_percent_of_their_mean_size": 89.0}, "r²SCAN with spin–orbit coupling against r²SCAN": {"on_each_member's_sign": {"agree": 2, "disagree": 0}, "on_each_pair's_order": {"agree": 1, "disagree": 0}, "mean_difference": 5.41, "mean_absolute_difference_as_percent_of_the_mean_size": 158.4, "mean_absolute_difference_in_changes_between_members_as_percent_of_their_mean_size": 149.6}}}, {"quantity": "the mean weak-field Hall coefficient at 295 K, for equal relaxation times, in 1e-10 m³/C", "methods_and_checks": ["Plane-wave PAW DFT, on perfect crystals at zero pressure, some of which may really be disordered, or stable only at another pressure or temperature. The main method is r²SCAN. Every method takes the main one's 0 K lattice. The transport is semiclassical, and the scattering isn't calculated: all states are assumed to have equal times. The mean is a third of the Hall tensor's trace, and is negative for electrons. Our Hall coefficients missed their lab check, which was fixed beforehand for equal paths. In 15 nonmagnetic compounds at room temperature, two of them silicides and none an aluminide, the main method's differed from the measured ones by a median 59%, with one sign wrong, and 5 of 14 elements' signs were wrong too. For equal times the compounds' differed by 57%, with no sign wrong. With the phonons' own scattering they differed by 39%, with no sign wrong, in the 14 that gave a value. Most of the measurements are of films or were read off figures, and three doubtful ones were left out. Other studies of three of our worst misses, which we looked for only afterwards, differ from those used by up to tenfold and lie nearer to ours, so these figures may overstate our errors up to twofold."], "members": [{"member": "Sc2Ni (Fd-3m)", "note": "In HSE06 the program warned of a possible lower state, with a gap or unpaired spins, though true metals can get that warning too. None was searched for. In r²SCAN its bands' parts of the mean Hall coefficient for equal paths nearly cancel, so unequal scattering could change even its sign. In HSE06 the Hall tensor's terms change sharply with energy, which our row of energies may not resolve, so at 295 K it may be 10% off or more.", "r²SCAN": 11.8, "PBEsol": 25.3, "LAK": 9.13, "HSE06": 7.76}, {"member": "Sc2Pd (Fd-3m)", "note": "It has a gap, or nearly one, in PBEsol, so it may be no metal. In HSE06 the program warned of a possible lower state, with a gap or unpaired spins, though true metals can get that warning too. None was searched for. In r²SCAN its bands' parts of the mean Hall coefficient for equal paths nearly cancel, so unequal scattering could change even its sign. In r²SCAN with spin–orbit coupling the Hall tensor's terms change sharply with energy, which our row of energies may not resolve, so at 295 K it may be 10% off or more. There's no value in PBEsol.", "r²SCAN": 3.78, "LAK": 0.424, "HSE06": 4.35, "r²SCAN with spin–orbit coupling": 13.3}, {"member": "Sc2Ir (Fd-3m)", "note": "In HSE06 the program warned of a possible lower state, with a gap or unpaired spins, though true metals can get that warning too. None was searched for. In r²SCAN with spin–orbit coupling the Hall tensor's terms change sharply with energy, which our row of energies may not resolve, so at 295 K it may be 10% off or more.", "r²SCAN": -10.3, "PBEsol": -12.3, "LAK": -5.32, "HSE06": -15.1, "r²SCAN with spin–orbit coupling": -11.8}], "agreement": {"margin": 0.05, "all methods": {"on_each_member's_sign": {"agree": 3, "disagree": 0}, "on_each_pair's_order": {"agree": 3, "disagree": 0}}, "LAK against r²SCAN": {"on_each_member's_sign": {"agree": 3, "disagree": 0}, "on_each_pair's_order": {"agree": 3, "disagree": 0}, "mean_difference": -0.349, "mean_absolute_difference_as_percent_of_the_mean_size": 42.5, "mean_absolute_difference_in_changes_between_members_as_percent_of_their_mean_size": 37.7}, "HSE06 against r²SCAN": {"on_each_member's_sign": {"agree": 3, "disagree": 0}, "on_each_pair's_order": {"agree": 3, "disagree": 0}, "mean_difference": -2.76, "mean_absolute_difference_as_percent_of_the_mean_size": 36.4, "mean_absolute_difference_in_changes_between_members_as_percent_of_their_mean_size": 24.3}, "PBEsol against r²SCAN": {"on_each_member's_sign": {"agree": 2, "disagree": 0}, "on_each_pair's_order": {"agree": 1, "disagree": 0}, "mean_difference": 5.75, "mean_absolute_difference_as_percent_of_the_mean_size": 70.1, "mean_absolute_difference_in_changes_between_members_as_percent_of_their_mean_size": 70.1}, "r²SCAN with spin–orbit coupling against r²SCAN": {"on_each_member's_sign": {"agree": 2, "disagree": 0}, "on_each_pair's_order": {"agree": 1, "disagree": 0}, "mean_difference": 4.01, "mean_absolute_difference_as_percent_of_the_mean_size": 78.3, "mean_absolute_difference_in_changes_between_members_as_percent_of_their_mean_size": 78.3}}}, {"quantity": "the transverse magnetoresistance at 295 K, in 10 T and for a path of 10 nm, in %", "methods_and_checks": ["Plane-wave PAW DFT, on perfect crystals at zero pressure, some of which may really be disordered, or stable only at another pressure or temperature. The main method is r²SCAN. Every method takes the main one's 0 K lattice. The transport is semiclassical, and the scattering isn't calculated: all states are assumed to have equal paths. It's a mean over three axes at right angles, and has no lab check."], "members": [{"member": "Sc2Ni (Fd-3m)", "note": "In HSE06 the program warned of a possible lower state, with a gap or unpaired spins, though true metals can get that warning too. None was searched for.", "r²SCAN": 2.2, "PBEsol": 2.7, "LAK": 1.9, "HSE06": 1.9}, {"member": "Sc2Pd (Fd-3m)", "note": "It has a gap, or nearly one, in PBEsol, so it may be no metal. In HSE06 the program warned of a possible lower state, with a gap or unpaired spins, though true metals can get that warning too. None was searched for. There's no value in PBEsol.", "r²SCAN": 2.0, "LAK": 1.6, "HSE06": 1.7, "r²SCAN with spin–orbit coupling": 1.3}, {"member": "Sc2Ir (Fd-3m)", "note": "In HSE06 the program warned of a possible lower state, with a gap or unpaired spins, though true metals can get that warning too. None was searched for.", "r²SCAN": 2.7, "PBEsol": 2.6, "LAK": 3.4, "HSE06": 2.3, "r²SCAN with spin–orbit coupling": 2.4}], "agreement": {"margin": 0.01, "all methods": {"on_each_member's_sign": {"agree": 3, "disagree": 0}, "on_each_pair's_order": {"agree": 2, "disagree": 1}}, "LAK against r²SCAN": {"on_each_member's_sign": {"agree": 3, "disagree": 0}, "on_each_pair's_order": {"agree": 3, "disagree": 0}, "mean_difference": 0.0, "mean_absolute_difference_as_percent_of_the_mean_size": 20.3, "mean_absolute_difference_in_changes_between_members_as_percent_of_their_mean_size": 157.1}, "HSE06 against r²SCAN": {"on_each_member's_sign": {"agree": 3, "disagree": 0}, "on_each_pair's_order": {"agree": 3, "disagree": 0}, "mean_difference": -0.333, "mean_absolute_difference_as_percent_of_the_mean_size": 14.5, "mean_absolute_difference_in_changes_between_members_as_percent_of_their_mean_size": 14.3}, "PBEsol against r²SCAN": {"on_each_member's_sign": {"agree": 2, "disagree": 0}, "on_each_pair's_order": {"agree": 0, "disagree": 1}, "mean_difference": 0.2, "mean_absolute_difference_as_percent_of_the_mean_size": 12.2, "mean_absolute_difference_in_changes_between_members_as_percent_of_their_mean_size": 120.0}, "r²SCAN with spin–orbit coupling against r²SCAN": {"on_each_member's_sign": {"agree": 2, "disagree": 0}, "on_each_pair's_order": {"agree": 1, "disagree": 0}, "mean_difference": -0.5, "mean_absolute_difference_as_percent_of_the_mean_size": 21.3, "mean_absolute_difference_in_changes_between_members_as_percent_of_their_mean_size": 57.1}}}]}